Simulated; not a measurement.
{"material": "amorphous La₂Si₂O₇", "defect": "interstitial O", "method": "These results are calculated by density functional theory, in the hybrid HSE06 unless a key names another functional. The film is modelled by 6 periodic cells, with no surface, which were chosen from 8 for a low energy, a wide gap and few dangling bonds. First the learned potential PET-MAD-S 1.6 quenched them from the melt at about 70 K/ps, with springs to keep hot anions from pairing. r²SCAN then aged each by keeping whichever of over 100 local disturbances lowered it, and r²SCAN+rVV10 relaxed it to zero stress. Plain r²SCAN then relaxed its atoms once more. Each site is a random hollow of a cell. The film only relaxes about the defect, and isn't melted or annealed with it. The search can move the defect by a bond or more, and to another place at each charge. Our plane-wave PAW DFT code relaxed each charge at fixed volume and spin, first in r²SCAN (500 eV) from distorted starts and from the neighbouring charges' structures, and then in HSE06 (450 eV) from the best of those, at Γ. Spin–orbit coupling and zero-point motion are left out. Charged cells have Kumagai and Oba's correction, and vertical levels that of Gake et al., both in our own code, with the film's dielectric constants from perturbation theory in r²SCAN, at Γ in one to three of its cells.", "known_error": "In our tests, mostly on vacancies, H and main-group guests in oxides and nitrides, a site's thermodynamic level in HSE06 moved by 0.05 eV in VASP at the same structures (root mean square), by 0.2 in a cell four times as large, and by 0.2 with 60% more starts, which moved a mean of six sites by 0.1. Most hardly moved, and a few by 1 eV or more. Those starts moved HSE06's vertical levels by 0.4 eV, and formation energies in both HSE06 and r²SCAN by 0.2, apart from two sites in Si₃N₄. Where we compared them, HSE06's gaps of such cells lay from about 1.5 eV under measured ones (SiO₂ and AlN) to about 1 over (Nb₂O₅), so whether a level near an edge is in a real film's gap isn't settled.", "check_against_measurements": "In HSE06, eleven vertical levels in amorphous oxides were 0.9 eV from measured absorption, photoemission and detrapping energies (root mean square), which misses our bar of 0.6, though an absorption also has the attraction that these leave out. The error in a change was 1.2 eV, against 2.1 for predicting none. HSE06's thermodynamic levels in two silicate glasses failed against redox potentials in melts: under 80% of pairs were in order, and changes were worse than predicting none. A melt compensates each charge and these cells don't, and the errors follow the defect's charge, by about 1 eV for each unit.", "definitions": "A level is the Fermi level at which two relaxed charges are equal in energy, whatever barrier lies between them. A vertical level keeps the atoms of its first charge, and has no attraction between electron and hole. Each method's edges are its own highest filled and lowest empty levels of the same cell with nothing added. They can be tail states, and they and the film's own traps can lie on the miscoordinated atoms that a fast quench leaves. U is the level at which a charge gains an electron less that at which it loses one. It is given only at sites where every carrier is on or beside the defect, so its mean needn't be the difference of the mean levels. A carrier counts as spread if under about half of it lies in a sphere of 15 atoms' volume. So small a cell can't hold a shallow, hydrogen-like state. A state with no unpaired electron is spin-restricted. Each method has its own state of each charge, which is the lowest that it found, except that one with a spread carrier has to be 0.7 eV lower to count, and one with a carrier trapped elsewhere 0.5 eV. Charges that weren't tried can be lower, as the film itself can trap further carriers. A bond is any contact within 0.45 Å of the covalent radii's sum that no third atom bridges at over 80°. Formation energies have the Fermi level at the method's own valence edge, and exchange atoms with O₂ molecules. They leave out what the glass itself gained, where undoing the defect shows a gain. An atom's spin or share is that in its Voronoi cell.", "charges_tried": ["+1", "0", "−1", "−2"], "site": "2 of 6", "place_angstrom": [5.05, 0.77, 4.47], "the_host_cells_atoms_by_number_of_bonds_in_r2scan": {"La": {"6": 3, "7": 6, "8": 11}, "O": {"2": 3, "3": 46, "4": 21}, "Si": {"4": 20}}, "structure_before_relaxing_made_from_the_r2scan_host": {"lattice_angstrom": [[11.827, -0.189, -0.436], [-0.199, 11.083, 0.387], [-0.418, 0.364, 11.994]], "positions_angstrom": {"La1": [1.03, 6.84, 3.81], "La2": [10.43, 5.67, 6.01], "La3": [8.43, 5.66, 9.57], "La4": [3.99, 1.27, 1.88], "La5": [2.91, 9.39, 6.31], "La6": [5.82, 4.3, 0.14], "La7": [7.05, 10.59, 5.03], "La8": [8.84, 6.11, 2.24], "La9": [1.8, 6.75, 9.69], "La10": [2.69, 10.22, 9.88], "La11": [7.77, 9.98, 1.3], "La12": [11.55, 1.12, 1.29], "La13": [2.99, 3.25, 8.86], "La14": [9.23, 2.0, 6.92], "La15": [5.1, 6.84, 8.0], "La16": [2.03, 3.06, 4.61], "La17": [10.99, 10.38, 5.57], "La18": [5.8, 3.87, 4.61], "La19": [10.89, 8.59, 11.68], "La20": [8.29, 9.49, 8.28], "O21": [2.77, 7.09, 5.68], "O22": [8.95, 10.99, 6.29], "O23": [1.11, 5.15, 5.8], "O24": [4.07, 0.0, 7.26], "O25": [2.17, 2.31, 6.85], "O26": [2.13, 4.99, 2.81], "O27": [11.23, 2.18, 9.66], "O28": [1.05, 8.43, 1.99], "O29": [6.11, 4.75, 8.75], "O30": [0.45, 8.97, 9.79], "O31": [10.27, 4.05, 8.0], "O32": [6.45, 2.63, 1.75], "O33": [5.21, 0.39, 9.42], "O34": [1.73, 1.18, 9.04], "O35": [5.89, 10.26, 2.7], "O36": [4.79, 6.58, 1.01], "O37": [1.58, 9.41, 4.34], "O38": [9.56, 0.3, 8.83], "O39": [3.09, 4.09, 12.76], "O40": [-0.1, 6.92, 8.24], "O41": [9.83, 8.36, 1.66], "O42": [7.16, 8.4, 6.33], "O43": [2.78, 8.4, 11.36], "O44": [4.95, 7.71, 3.37], "O45": [5.21, 2.36, 7.78], "O46": [7.23, 3.42, 6.64], "O47": [10.95, 10.37, 3.06], "O48": [11.35, 2.41, 3.29], "O49": [6.78, 0.2, 7.2], "O50": [1.0, 4.36, 9.55], "O51": [6.89, 7.72, 9.32], "O52": [4.47, 0.16, -0.29], "O53": [9.88, 7.75, 9.54], "O54": [4.22, 6.35, 10.51], "O55": [8.41, 6.4, 4.69], "O56": [9.17, 1.73, 11.07], "O57": [7.08, 7.73, 1.85], "O58": [10.85, 7.92, 4.13], "O59": [8.65, 9.45, 3.68], "O60": [6.31, 5.38, 2.65], "O61": [6.08, 6.04, 5.99], "O62": [8.91, 3.49, 2.67], "O63": [4.16, 2.32, 3.9], "O64": [11.52, 1.29, 6.61], "O65": [6.67, 1.3, 11.32], "O66": [3.29, 8.36, 8.47], "O67": [7.57, 3.89, 11.29], "O68": [4.69, 9.82, 4.89], "O69": [1.9, 2.44, 2.27], "O70": [10.53, 5.81, 0.51], "O71": [3.0, 5.49, 7.84], "O72": [7.98, 9.22, 11.2], "O73": [10.54, 4.64, 10.42], "O74": [7.57, 2.56, 9.08], "O75": [4.69, 2.82, 10.55], "O76": [8.45, 6.34, 7.27], "O77": [5.42, 8.64, 11.3], "O78": [10.81, 5.09, 3.42], "O79": [3.41, 9.66, 2.52], "O80": [0.43, 6.75, 11.61], "O81": [10.78, 11.03, 11.55], "O82": [7.37, 1.86, 4.06], "O83": [1.22, 10.73, 7.26], "O84": [10.42, 8.93, 7.3], "O85": [7.2, 6.57, 11.58], "O86": [9.87, 3.5, 5.2], "O87": [1.48, 11.13, 2.13], "O88": [0.69, 4.02, 0.8], "O89": [3.65, 4.54, 5.53], "O90": [8.69, 1.0, 1.83], "Si91": [10.1, 8.98, 3.14], "Si92": [1.76, 9.68, 2.75], "Si93": [4.15, 7.63, 11.54], "Si94": [7.51, 6.82, 5.98], "Si95": [6.5, 3.36, 8.05], "Si96": [2.63, 5.58, 6.24], "Si97": [6.91, 8.04, 10.94], "Si98": [-0.56, 5.61, 12.13], "Si99": [1.21, 1.16, 7.49], "Si100": [10.27, 0.93, 10.11], "Si101": [11.28, 3.74, 9.22], "Si102": [10.29, 3.56, 3.65], "Si103": [7.83, 2.18, 2.52], "Si104": [4.75, 9.32, 3.36], "Si105": [7.74, 2.42, 10.74], "Si106": [2.14, 3.92, 1.61], "Si107": [5.8, 6.87, 2.28], "Si108": [11.1, 8.06, 8.48], "Si109": [5.38, 0.68, 7.8], "Si110": [5.1, 1.28, 10.8], "O111": [5.05, 0.77, 4.47]}}, "gap_in_hse06_ev": 5.89, "gap_in_r2scan_ev": 4.62, "levels": [{"charges": "+1/0", "above_valence_edge_in_hse06_ev": 1.59, "below_conduction_edge_in_hse06_ev": 4.3, "above_valence_edge_in_r2scan_ev": 0.76}, {"charges": "0/−1", "above_valence_edge_in_hse06_ev": 2.88, "below_conduction_edge_in_hse06_ev": 3.01, "above_valence_edge_in_r2scan_ev": 1.87}, {"charges": "−1/−2", "above_valence_edge_in_hse06_ev": 2.19, "below_conduction_edge_in_hse06_ev": 3.7, "above_valence_edge_in_r2scan_ev": 1.38}, {"charges": "0/−2", "above_valence_edge_in_hse06_ev": 2.54, "below_conduction_edge_in_hse06_ev": 3.35, "above_valence_edge_in_r2scan_ev": 1.62}], "vertical_levels": [{"from_charge": "+1", "to_charge": "0", "above_valence_edge_in_hse06_ev": 3.67, "below_conduction_edge_in_hse06_ev": 2.22}, {"from_charge": "0", "to_charge": "+1", "above_valence_edge_in_hse06_ev": -0.21, "below_conduction_edge_in_hse06_ev": 6.11, "notes_on_hse06": ["Here it lies within the valence band."]}, {"from_charge": "−1", "to_charge": "−2", "above_valence_edge_in_hse06_ev": 3.86, "below_conduction_edge_in_hse06_ev": 2.03}, {"from_charge": "−2", "to_charge": "−1", "above_valence_edge_in_hse06_ev": 0.51, "below_conduction_edge_in_hse06_ev": 5.39}], "u_by_charge_in_hse06_ev": {"0": 1.29, "−1": -0.69}, "states_in_hse06": [{"charge": "+1", "unpaired_electrons": 1, "carriers": "on or beside the defect", "lowest_of_the_charges_tried_at_fermi_levels": "below 1.59 eV", "formation_energy_in_hse06_ev": -1.59, "formation_energy_in_r2scan_ev": -0.91, "correction_included_in_hse06_ev": 0.18, "bonds_of_the_added_O": "O at 1.31, La at 2.53, La at 2.78 Å", "O_atoms_that_moved_over_1.2_angstrom_and_may_have_moved_the_defect": 1, "new_bonds_between_anions": ["O63–O111 at 1.31 Å"], "atoms_with_most_spin": [{"atom": "O111", "spin": 0.5}, {"atom": "O63", "spin": 0.47, "from_the_added_atom_angstrom": 1.3, "bonds": "O at 1.31, La at 2.51, La at 2.75 Å"}], "unpaired_electrons_tried_in_either_method": [1, 3], "starts": {"HSE06": 1, "r²SCAN": 13}, "largest_force_ev_per_angstrom": 0.017, "relaxed_positions_of_atoms_that_moved_over_0.15_angstrom": {"La4": [3.88, 1.17, 1.69], "La16": [1.69, 3.13, 4.68], "La18": [5.98, 4.15, 4.75], "O63": [4.37, 2.05, 4.0], "O64": [11.6, 1.31, 6.47], "O68": [4.81, 9.71, 4.92], "O82": [7.25, 1.96, 4.07], "O111": [3.51, 1.09, 4.19]}}, {"charge": "0", "unpaired_electrons": 0, "carriers": "on or beside the defect", "lowest_of_the_charges_tried_at_fermi_levels": "above 1.59 eV and below 2.54 eV", "formation_energy_in_hse06_ev": 0.0, "formation_energy_in_r2scan_ev": -0.14, "bonds_of_the_added_O": "O at 1.45, La at 2.38, La at 2.46 Å", "O_atoms_that_moved_over_1.2_angstrom_and_may_have_moved_the_defect": 1, "new_bonds_between_anions": ["O63–O111 at 1.45 Å"], "other_minima": [{"uncorrected_energy_over_this_in_hse06_ev": 0.87, "unpaired_electrons": 0}], "unpaired_electrons_tried_in_either_method": [0, 2], "starts": {"HSE06": 2, "r²SCAN": 23}, "largest_force_ev_per_angstrom": 0.036, "relaxed_positions_of_atoms_that_moved_over_0.15_angstrom": {"La4": [3.89, 1.17, 1.81], "La18": [5.91, 4.04, 4.7], "O68": [4.85, 9.61, 4.96], "O111": [3.51, 1.15, 4.16]}}, {"charge": "−1", "unpaired_electrons": 1, "carriers": "on or beside the defect", "formation_energy_in_hse06_ev": 2.89, "formation_energy_in_r2scan_ev": 1.73, "correction_included_in_hse06_ev": 0.07, "bonds_of_the_added_O": "La at 2.52, La at 2.56, La at 2.63 Å", "O_atoms_that_moved_over_1.2_angstrom_and_may_have_moved_the_defect": 1, "atoms_with_most_spin": [{"atom": "O111", "spin": 0.92}], "other_minima": [{"uncorrected_energy_over_this_in_hse06_ev": 0.27, "unpaired_electrons": 1}], "unpaired_electrons_tried_in_either_method": [1], "starts": {"HSE06": 3, "r²SCAN": 21}, "largest_force_ev_per_angstrom": 0.038, "relaxed_positions_of_atoms_that_moved_over_0.15_angstrom": {"La5": [2.8, 9.51, 6.2], "O28": [1.13, 8.35, 1.81], "O34": [1.78, 1.28, 9.17], "O37": [1.71, 9.08, 4.14], "O79": [3.52, 9.63, 2.41], "O83": [1.22, 10.69, 7.63], "Si92": [1.87, 9.55, 2.6], "Si99": [1.22, 1.19, 7.63], "O111": [1.66, 0.48, 4.87]}}, {"charge": "−2", "unpaired_electrons": 0, "lowest_of_the_charges_tried_at_fermi_levels": "above 2.54 eV", "formation_energy_in_hse06_ev": 5.08, "formation_energy_in_r2scan_ev": 3.1, "correction_included_in_hse06_ev": 0.33, "bonds_of_the_added_O": "Si at 1.80, La at 2.55, La at 2.79, La at 2.90, La at 2.97 Å", "O_atoms_that_moved_over_1.2_angstrom_and_may_have_moved_the_defect": 1, "unpaired_electrons_tried_in_either_method": [0], "starts": {"HSE06": 3, "r²SCAN": 13}, "largest_force_ev_per_angstrom": 0.015, "relaxed_positions_of_atoms_that_moved_over_0.15_angstrom": {"La2": [10.51, 5.45, 6.09], "La3": [8.37, 5.77, 9.64], "La4": [3.87, 0.81, 2.12], "La5": [2.83, 9.45, 6.19], "La8": [8.94, 6.16, 2.38], "La10": [2.63, 10.17, 9.7], "La11": [7.58, 10.0, 1.22], "La12": [11.85, 1.14, 1.17], "La15": [5.01, 6.88, 7.85], "La16": [2.06, 2.78, 4.55], "La19": [11.24, 8.7, 11.85], "O21": [2.9, 7.02, 5.72], "O27": [11.33, 2.25, 9.89], "O28": [0.96, 8.55, 2.35], "O31": [10.37, 3.89, 8.0], "O33": [5.04, 0.43, 9.49], "O35": [5.64, 10.13, 2.9], "O37": [0.98, 8.98, 4.83], "O38": [9.65, 0.45, 8.8], "O39": [2.98, 4.5, 12.53], "O41": [9.71, 8.7, 1.32], "O42": [7.54, 8.37, 6.3], "O44": [4.78, 7.56, 3.31], "O47": [11.24, 10.19, 2.96], "O48": [11.37, 2.32, 3.16], "O49": [6.82, 0.22, 7.35], "O51": [6.8, 7.82, 9.17], "O52": [4.68, 0.16, -0.03], "O55": [8.53, 6.23, 4.79], "O57": [7.08, 7.77, 2.0], "O58": [10.53, 7.6, 3.53], "O59": [8.79, 9.62, 3.57], "O66": [3.16, 8.36, 8.38], "O68": [5.02, 9.33, 5.27], "O69": [2.09, 2.42, 2.03], "O72": [7.73, 9.48, 10.97], "O76": [8.54, 6.2, 7.34], "O79": [3.13, 9.63, 3.52], "O83": [1.25, 10.67, 7.52], "O85": [7.18, 6.77, 11.47], "O86": [9.94, 3.33, 5.17], "O87": [1.52, 10.92, 2.01], "O90": [8.46, 0.92, 1.79], "Si91": [10.1, 9.0, 2.86], "Si92": [1.26, 9.96, 3.4], "Si94": [7.66, 6.76, 6.05], "Si97": [6.81, 8.19, 10.77], "Si104": [4.66, 9.12, 3.71], "O111": [1.7, 0.3, 4.09]}}]}